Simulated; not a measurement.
{"formula": "CeYAsO2", "space_group": "I4mm", "property": "core-level shift in X-ray photoemission", "of": {"line": "Ce 3d", "reference": "α-cerium, in space group 225"}, "method": {"name": "r²SCAN without spin–orbit coupling, with a core electron taken out of one atom in a supercell of 45 atoms, and the valence electrons relaxed (ΔSCF). Our own script subtracts the reference crystal's result", "program": "VASP 6.6.1", "known_error": "We have set no line of Ce against a measurement, and it may miss by more than other elements' did. In our tests on 16 lines of oxides with a gap, 11 shifts were 0.4 to 1.5 eV above the measured ones, by 1.1 on average, and the others, which were Ti's and those of the narrow-gap Bi₂O₂Se, were up to 0.8 below them."}, "notes": ["Counted from the valence band's top, as the known error's measurements of such crystals are too, a shift tells as much of that top as of the atom's charge. Counted from the Fermi level, as most spectra are, the line would lie higher by up to that top's real distance from the conduction band. The top is r²SCAN's, whose error differs between kinds of state, so a small shift between two crystals with unlike tops may be the functional's.", "The f states of Ce are treated as ordinary bands, without spin–orbit coupling or a correction for their correlation. If they lie at the valence band's top, the energy, which is counted from there, is less sure than usual.", "A real line of Ce is often split, since a hole can change the filling of the f shell or couple to it, and this gives only one energy for it. The shell needn't screen the hole here as it does in the reference, which can itself shift the line by 1 eV or more. In our tests, a second code's shift was 0.7 eV lower than VASP's for La in LaN, and 1.2 for Ce in CeO₂.", "A positive shift is a higher binding energy than the reference's. The initial-state part is from the level's depth in the ground state, and the screening part is positive where the hole is screened less well than in the reference. Satellites, vibrations and surfaces are left out.", "The level's depth is from the crystal's own cell, and the screening part from two runs of the supercell with the same settings, with the hole and without. There the hole's atom is a species of its own, and the others may have softer PAW files.", "The reference was calculated at its structure as relaxed in r²SCAN."], "caution": "Some of these results are doubtful; see the notes after them.", "structure": {"cell": {"a": 3.824, "c": 12.193}, "sites": [["Ce", "2a", 0, 0, 0], ["Y", "2a", 0, 0, 0.3023], ["As", "2a", 0, 0, 0.6466], ["O", "4b", 0, 0.5, 0.3991]], "relaxed_in": "r²SCAN", "starting_structure": "a calculated one from the Alexandria database"}, "values": {"binding_energy_shift_eV": 1.17, "initial_state_part_eV": 1.0, "screening_part_eV": 0.16, "counted_from": "the valence band's top", "reference_counted_from": "the Fermi level"}, "ground_state": {"method": "r²SCAN", "program": "our DFT code", "energy_above_hull_meV_per_atom": 55, "magnetic_order": "none"}, "notes_on_the_results": {"notes": ["Only the shift is given, since we have no measured line of the reference to set a scale.", "The permittivity couldn't be calculated, so the supercell is left charged, with no correction for that. The energies may be too low by 0.1 to 0.3 eV.", "The remaining notes are on the crystal's structure and ground state.", "In r²SCAN, a gap as narrow as this crystal's is often half the real one, or less."]}, "run_times": {"this_property": ["Our DFT code, r²SCAN DFPT permittivity and Born charges with their ground state (5 atoms, 400 k-points, 800-point k-mesh for the field's response in a reduced basis, 5,200-point k-mesh for the sum of the electric susceptibility): 1.7 min on 16 vCPUs (AMD EPYC).", "Its runs, timed or not, include those on its reference."]}}